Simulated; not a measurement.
{"formula": "SbPO4", "space_group": "Pnma", "property": "refractive index and optical absorption", "method": {"name": "r²SCAN+rVV10 by independent particles, moved to HSE06's gap, without excitons, local fields, phonons or spin–orbit coupling", "program": "dft", "known_error": "In our tests on 54 crystals with direct gaps over 1.2 eV, it missed the refractive index measured below the gap by 3% on average, while Abbe numbers were about a quarter too high, and absorption near the edge was often only half the measured."}, "notes": ["If p, d or f levels of Sb form a band edge, spin–orbit coupling mixes them, which can brighten a weak or forbidden transition, though not one that parity forbids, and can shrink the spread between polarisations.", "Coordinates of k are in the reciprocal axes of the conventional cell.", "The remaining notes are on the crystal's structure and ground state.", "The gap in r²SCAN+rVV10 is typically 20 to 30% too narrow, by our tests."], "caution": "Some of these results are doubtful; see the notes after them.", "values": {"refractive_index_at_long_wavelengths": 1.88, "electronic_permittivity": 3.54, "refractive_index_at_589_nm": 1.92, "refractive_index_at_589_nm_by_polarisation": {"along a": 1.89, "along b": 1.99, "along c": 1.87}, "birefringence_at_long_wavelengths": 0.1, "birefringence_at_589_nm": 0.114, "abbe_number": 34, "onset_of_direct_absorption_at_1_per_μm_eV": 5.47, "onset_above_band_gap_eV": 0.36, "onset_of_direct_absorption_at_10_per_μm_eV": 5.56, "direct_absorption_at_589_nm_per_μm": 0, "efficiency_of_an_ideal_solar_cell_0.5_μm_thick_by_direct_absorption_percent": 0.0}, "structure": {"cell": {"a": 9.397, "b": 6.722, "c": 5.084}, "sites": [["Sb", "4c", 0.157, 0.25, 0.3353], ["P", "4c", 0.3884, 0.25, 0.8015], ["O", "4c", 0.0529, 0.25, 0.6938], ["O", "4c", 0.3493, 0.25, 0.5046], ["O", "8d", 0.1711, 0.5673, 0.4435]], "relaxed_in": "r²SCAN+rVV10", "starting_structure": "a calculated one from the Materials Project"}, "ground_state": {"method": "r²SCAN+rVV10", "program": "dft", "energy_above_hull_meV_per_atom": 6, "magnetic_order": "none"}, "notes_on_the_results": {"notes": ["Every transition is moved up by 0.85 eV, which makes the least direct gap 5.47 eV, as in HSE06. The band gap in HSE06 is 5.11 eV, and without phonons nothing is absorbed between the two.", "The transition across r²SCAN+rVV10's least direct gap, at a point near k = (0.06, 0.39, 0), is weak: its Kane energy 2|p|²/m is 0.97 eV, as a mean over polarisations (0.00 along a, 2.9 along b and 0.00 along c). The first transition at that point whose mean Kane energy is 1 eV or more lies 0.10 eV higher. But absorption is strong just above that gap, so the transition across the least direct gap doesn't describe the edge.", "Some polarisation reaches 1 per μm at 5.47 eV, and at 5.56 eV all of them do, a spread of 0.09 eV. By axis, it is first reached at 5.52 eV along a, 5.47 eV along b and 5.56 eV along c.", "Up to 12 eV, the mean ε₂, smoothed by 0.1 eV, has peaks of 3.6 at 5.8 eV, 4.8 at 6.8 eV, 3.6 at 8.1 eV and 3.3 at 9.0 eV.", "Spin–orbit coupling, which is left out, narrows the least direct gap by 0.11 eV, and may move the onsets by as much.", "The onsets share the error of HSE06's gap. In our tests on crystals other than halides to which it gave 4 to 6 eV, HSE06 missed 14 measured band gaps by 0.4 eV on average, nearly always too narrow, and 28 edges of absorption by as much, either way.", "The remaining notes are on the crystal's structure and ground state.", "The crystal's relaxation moved far from the starting structure.", "The crystal's strongest bonds, judged by their lengths, formed layers before its relaxation, and now form a three-dimensional network.", "The crystal lies 6 meV per atom above another structure of this formula, one from the Materials Project in space group P2_1/m, whose strongest bonds, judged by their lengths, form layers."]}, "run_times": {"this_property": ["HSE06 single point with band energies (24 atoms, 16 k-points, bands at 6 k-points): 35 s on 16 vCPUs (Intel Xeon).", "r²SCAN+rVV10 single point with independent-particle optics (24 atoms, 48 k-points, 24-point k-mesh for the optics, 158 bands, k·p interpolation between the k-points): 84 s on 4 vCPUs (Intel Xeon).", "r²SCAN+rVV10 single point with independent-particle optics (24 atoms, 48 k-points, 1 k-point for the optics, 45 empty bands): 51 s on 4 vCPUs (Intel Xeon).", "Together these used 18 vCPU-minutes."]}}